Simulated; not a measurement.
{"formula": "Hf2TaIr", "space_group": "P4/mmm", "property": "relaxed structure and formation energy", "method": {"name": "r²SCAN", "program": "dft", "known_error": "On alloys and other crystals with few anions or none in our tests, it missed measured formation enthalpies by 0.05 eV per atom and volumes by 1.5% on average. Its competing phases and elements may have used any of our builds. Put on one zero, their energies agreed within 0.13 meV per atom in nine of ten, but about one magnetic run in fifty ended in another state."}, "notes": ["A learned potential took the relaxation's first steps, and DFT finished it. No distortion of lower symmetry was looked for, except any that an order of spins or orbitals brings, so the crystal may be unstable against one.", "The values with spin–orbit coupling rest on a further run, with no atom moved. All the others leave it out.", "The hull is built from a list of measured and predicted phases of these elements, in the same method. Most of those were relaxed by a learned potential and then loosely by DFT, which in a few left the potential's cell as it was.", "In our tests the cohesive energies of 22 transition metals missed by 0.4 eV per atom on average, and a compound carries its elements' errors in proportion.", "The states at the Fermi level are averaged over about 0.1 eV.", "The formation energy is relative to hcp Hf, bcc Ta and fcc Ir.", "Our list of phases has no other structure of this formula, so none was compared."], "values": {"formation_energy_eV_per_atom": -0.499, "energy_above_hull_meV_per_atom": 113, "cohesive_energy_eV_per_atom": 7.45, "band_gap_eV": 0.0, "states_at_fermi_level_per_eV_per_atom": 0.75, "unenhanced_sommerfeld_coefficient_mJ_per_K2_per_mol_of_atoms": 1.77, "density_g_per_cm3": 16.34, "volume_Å3_per_atom": 18.54, "magnetic_order": "none", "formation_energy_with_spin_orbit_eV_per_atom": -0.502, "band_gap_with_spin_orbit_eV": 0.0, "states_at_fermi_level_with_spin_orbit_per_eV_per_atom": 0.78, "dimensions_of_bonding": 3, "is_polar": false, "nearest_neighbours_Å": {"Hf–Ir": 2.83, "Hf–Ta": 2.96}, "neighbours": {"Hf": "4 Ir at 2.83 Å, 4 Ta at 2.96 Å and 6 Hf (1 at 3.26, 4 at 3.27 and 1 at 3.69 Å)", "Ta": "8 Hf at 2.96 Å and 4 Ta at 3.27 Å", "Ir": "8 Hf at 2.83 Å and 4 Ir at 3.27 Å"}, "shortest_distances_of_other_pairs_Å": {"Ta–Ir": 3.48}, "lowest_mixture_of_other_formulas": [{"formula": "Hf2Ir", "space_group": "Pnma", "share_of_atoms": 0.75, "formation_energy_eV_per_atom": -0.812, "structure_is_from": "OQMD"}, {"formula": "Ta", "space_group": "P-42_1m", "share_of_atoms": 0.25, "formation_energy_eV_per_atom": -0.01, "lies_below_the_elements_reference": true, "structure_is_from": "the Materials Project"}], "energy_above_that_mixture_meV_per_atom": 113}, "structure": {"cell": {"a": 3.267, "c": 6.951}, "sites": [["Hf", "2g", 0, 0, 0.2656], ["Ta", "1c", 0.5, 0.5, 0], ["Ir", "1d", 0.5, 0.5, 0.5]], "relaxed_in": "r²SCAN", "before_relaxation": {"source": "a calculated one from the Alexandria database", "space_group": "P4/mmm", "cell": {"a": 3.295, "c": 6.901}, "sites": [["Hf", "2g", 0, 0, 0.2656], ["Ta", "1c", 0.5, 0.5, 0], ["Ir", "1d", 0.5, 0.5, 0.5]]}}, "notes_on_the_results": {"notes": ["No lower state came from starting with parallel or opposed spins."]}, "run_times": {"relaxation_and_ground_state": ["The learned potential PET-MAD, first guess at the structure, which DFT may not use (4 atoms): 11 s on 4 vCPUs (Intel Xeon).", "r²SCAN single point, 11 runs: from 8 s (4 atoms, 432 k-points, light settings) to 52 s (8 atoms, 216 k-points, spin-polarised, light settings) on 4 vCPUs (Intel Xeon), summing to 3.5 min.", "r²SCAN relaxation (4 atoms, 486 k-points, 5 steps): 19 s on 4 vCPUs (Intel Xeon).", "r²SCAN relaxation (4 atoms, 2,800 k-points, 5 steps): 51 s on 16 vCPUs (Intel Xeon).", "r²SCAN single point with band energies (4 atoms, 576 k-points, bands at 270 k-points): 15 s on 4 vCPUs (Intel Xeon).", "r²SCAN single point with density of states (4 atoms, 2,000 k-points): 19 s on 4 vCPUs (Intel Xeon).", "r²SCAN+SOC single point with density of states (4 atoms, 2,000 k-points): 27 s on 16 vCPUs (Intel Xeon).", "Together these used 39 vCPU-minutes."]}}